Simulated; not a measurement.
{"film": "amorphous In–Zn oxide (In:Zn = 2:1)", "defect": "one added H", "series": "Added H atoms in amorphous In–Zn oxide (In:Zn = 2:1), from site to site", "method": "Plane-wave PAW DFT in our DFT code, at the one k-point (¼, ¼, ¼) and at the film's own fixed lattice. r²SCAN found the structures, with the middle of a smooth cutoff at 330 eV in the searches and then at 540 eV. HSE06, DD-PBE0 and HISS are single points at those structures, at 510 eV. DD-PBE0 has 1/ε∞ = 0.246 of exact exchange, by the film's calculated ε∞, and HISS is a double range-separated hybrid. An even number of electrons was relaxed without spin, and then tested for a lower magnetic state in r²SCAN, but in the hybrids only at saddles with a narrow gap. \"HSE06, relaxed\" is no single point, but has each structure converged again in HSE06. At each charge DFT relaxed starting structures about the site, and for a full shell that stayed there a learned potential proposed more. The lowest form at the site was taken, which needn't be the lowest in the cell. Where hops were searched, it then settled, step by step, into any lower minimum that it reaches with its electrons kept, either over less than 0.2 eV or, if that minimum is no hop away, by a way no higher than its lowest hop. Values are for the settled form unless they say otherwise. H was searched throughout one sphere, of radius 3.5 Å about an O, so its forms lie at different places. At +1 it's a hydroxyl. At −1 it was searched as H⁻ on metal, and separately as a hydroxyl beside two electrons that metals trap within 4.2 Å of the H, and a level takes the lower of those in each method unless it says otherwise. That second search mostly began by drawing two metals together as the O between them made way. It had no learned potential, hops or settling, so how fast its form arises is unknown, and charge 0 wasn't started from it. A hop moves an O or H by over 1.5 Å to another site, or changes what an H is bonded to. It keeps any trapped electrons at every minimum and saddle on its way, and in r²SCAN has a barrier back of at least 0.15 eV. Its barrier is r²SCAN's highest saddle over the start, with no zero-point energy or correction for images. Where it has several, those within 0.1 eV of that one were tested too, and some lower ones, as where its prefactor is large. Its rate adds the waiting time over any of them that lengthens the wait by a quarter or more in some method. An untested one may still be the slowest. A rate is along that one way, and counts no time in any minimum but the start. A hop's end may fall further. A single hop may be undone, so these aren't the activation energies of diffusion. Climbing-image nudged elastic bands (NEBs) ran towards the likeliest neighbouring minima. A saddle was sought at each hump, and any that converged was relaxed down both sides, until saddles, or NEBs with no hump, joined the two ends, or a few rounds had run. The lowest hops found are given, with each sort of end in turn. Rates are from harmonic transition-state theory with quantum modes and no thermal expansion, times Skodje and Truhlar's tunnelling factor for a parabolic barrier. A prefactor is one saddle's rate divided by exp(−barrier/kT), so it includes the zero-point energy, which the barrier leaves out. Every method's rate has r²SCAN's prefactor, in which any other mode within 15 cm⁻¹ of zero counts as 15. The modes are the whole cell's, at the lower cutoff. Structures and charges are r²SCAN's. In, Ga and Zn count as bonded to O within 2.65, 2.35 and 2.5 Å, and to H within 2.45, 2.2 and 2.25. A bond to O is broken or made if it passes that by 0.15 Å on both sides. Coordinates are in Å from the O, the vacant site, the H or the middle of two H.", "film's_making": "The film is modelled by 8 cubic, periodic and stoichiometric cells of 168 atoms, with no surface and no hydrogen of their own. A learned potential cooled each from a melt, at 30 K/ps from 1,900 to 700 K, at no pressure. Most compositions were cooled more slowly, but those like this one then tend to crystallise. r²SCAN relaxed the cells to zero pressure, though a cube keeps a shear stress of about 1 GPa, and aged them: it put a vacancy (neutral, and +2) or a proton at each O, or a hydride beside each metal atom, relaxed, undid that and relaxed again, and kept any form that was over 0.04 eV lower with no O–O or metal–metal bond. A wider search can still find lower ones. A sputtered or ALD film isn't made so, and its structure may differ.", "known_errors": "At 34 sites r²SCAN's search was repeated with twice the effort and another seed. Of their 50 lowest barriers, 37 stayed within 0.05 eV. The rest moved by a median of 24%, and three several-fold, mostly as the defect began in another form. At the full cutoff and with opposite finite differences, 12 hops' r²SCAN prefactors moved by 0.08 of a decade (root mean square; 20%), but the harmonic approximation itself wasn't tested. Converged again in cells eight times as large, in r²SCAN at the lower cutoff, 61 barriers moved by 0.10 eV (root mean square; 12% of their mean), and most where the defect rearranges the film widely. Nine more had saddles whose filled level lay over r²SCAN's conduction edge or within 0.3 eV of it, and at least four of those ionised. Even with their electrons kept at the defect, the nine fell by 25% on average (17% in HSE06 at those structures), and two by over 75%. At the same structures, 31 r²SCAN barriers differed in VASP by 0.05 eV (root mean square; 6%). Against the RPA at the same structures, 36 barriers of defects with H were on average 12% lower in r²SCAN, and 7 to 8% in HSE06 and DD-PBE0, while HISS's scattered by 12%. For 24 of bare vacancies, the root mean square difference was 5% in HSE06 and DD-PBE0, 10% in r²SCAN and 14% in HISS. ", "lab_check": "We found no measurement of single hops in a film, or of H⁻'s, so only H⁺'s long-range diffusion was tested. For H⁺ in crystalline In₂O₃, HSE06's diffusivity at 450 °C was 6 times the measured one, within our bar of 30 times, but its activation energy was 44% (0.21 eV) too high, which misses our bar of 25%. In amorphous InGaZnO₄, HSE06's diffusivity (a geometric mean of eight cells) was off from four measured ones by a factor of 12 (from the logarithms' root mean square), within the bar of 30, being about 12 times too low at 100 °C and 19 times too high at 400. Its activation energy was 54% (0.44 eV) over the slope through those four, which misses the bar of 25%, and the other methods' were 46 to 68% over. The search was widened after the first comparison, in which HSE06 had a factor of 14 and 61%. The four are from one study, by way of a later paper's figure, of films rich in H whose ratio we took to be 1:1:1, and don't lie on one line: deuterium's slope up to 200 °C is 0.89 eV, and H's from 300 °C is 1.29. In crystalline ZnO, where we set no bar as measured slopes disagree, HSE06's diffusivity at 300 °C was about 85 times two measured ones, which traps may lower. Models of films' anneals and transistors' drift that were built on like calculations have missed their tests against measurements.", "cell": {"atoms": "In48 Zn24 O96", "side_Å": 13.03, "film's_density_g/cm³": 6.48}, "site": "cell 3, site 147, an O that was chosen at random, apart from its cell's others", "charges": [{"charge": "+1", "start": {"hydrogen_is": "a hydroxyl", "hydrogen": [{"nearest_O_Å": 0.975, "next_O_Å": 2.02, "between_those_O_Å": 2.67, "nearest_O's_metals": "Zn at 1.96 Å (4 O), In at 2.30 Å (6 O), In at 2.30 Å (5 O)", "Bader_charge_e": 0.6}]}, "search": "15 relaxations at neighbouring places, 31 NEBs and 42 saddles", "hops": [{"hop": "the proton moves to another O", "saddles_on_the_way": 1, "H_moves_Å": [1.48], "film's_change": {"furthest_move": "O by 0.66 Å", "move_over_0.5_Å": "1 O", "bonds_broken": "1 In–O"}, "saddle": {"its_unstable_mode_moves_most": "H", "hydrogen": [{"nearest_O_Å": 1.202, "next_O_Å": 1.27, "between_those_O_Å": 2.43, "nearest_O's_metals": "Zn at 2.00 Å (4 O), In at 2.20 Å (5 O), In at 2.27 Å (5 O)", "Bader_charge_e": 0.61}], "atoms_within_3.5_Å_of_the_moving_H_xyz": "H 0.00 0.00 0.00; O -1.12 0.38 -0.21; O 1.05 -0.31 0.63; In -0.84 1.27 1.78; In 0.10 -1.97 1.44; O -0.35 -2.70 -0.56; O 0.85 2.06 -1.72; In -1.23 1.78 -1.98; O -1.18 -0.72 2.65; O 1.09 -1.25 -2.53; Zn -2.99 -0.23 -0.57; Zn 1.85 0.57 -2.37; O 1.06 1.95 2.35; In 2.72 0.61 1.71; O -0.96 3.09 0.68; In 1.12 3.14 0.16; In -0.98 -1.83 -2.74; O -1.80 0.09 -3.00", "imaginary_wavenumber_cm⁻¹": 1082}, "end": {"hydrogen_is": "a hydroxyl", "hydrogen": [{"nearest_O_Å": 0.972, "next_O_Å": 2.23, "between_those_O_Å": 2.96, "nearest_O's_metals": "In at 2.12 Å (5 O), In at 2.20 Å (5 O)", "Bader_charge_e": 0.58}]}, "end_over_the_start_eV": {"r²SCAN": -0.2, "HSE06": -0.17, "DD-PBE0": -0.17, "HISS": -0.14, "HSE06, relaxed": -0.17}, "barrier_eV": {"r²SCAN": 0.25, "HSE06": 0.29, "DD-PBE0": 0.29, "HISS": 0.38, "HSE06, relaxed": 0.29}, "barrier's_range_across_methods": {"eV": 0.13, "percent_of_their_mean": 43}, "zero-point_change_eV": -0.14, "rates": {"100 °C": {"prefactor_THz": 1600.0, "log10_of_the_rate_per_second": {"r²SCAN": 11.7, "HSE06": 11.3, "DD-PBE0": 11.3, "HISS": 10.0, "HSE06, relaxed": 11.3}, "range_in_decades": 1.7, "H's_rate_over_D's": 5.0}, "250 °C": {"prefactor_THz": 380.0, "log10_of_the_rate_per_second": {"r²SCAN": 12.1, "HSE06": 11.8, "DD-PBE0": 11.8, "HISS": 10.9, "HSE06, relaxed": 11.8}, "range_in_decades": 1.2, "H's_rate_over_D's": 3.2}, "400 °C": {"prefactor_THz": 190.0, "log10_of_the_rate_per_second": {"HSE06": 12.1, "DD-PBE0": 12.1, "HISS": 11.4, "HSE06, relaxed": 12.1}, "range_in_decades": 0.7, "H's_rate_over_D's": 2.5}}, "notes": ["No rate is given where the highest saddle counted, with its zero-point energy, is under 2kT, or where it would pass kT/h, as the theory then fails."]}, {"hop": "the proton moves to another O", "saddles_on_the_way": 2, "H_moves_Å": [1.1], "film's_change": {"furthest_move": "Zn by 1.05 Å", "move_over_0.5_Å": "1 Zn and 2 O", "bonds_broken": "3 In–O and 1 Zn–O", "bonds_made": "1 Zn–O"}, "saddle": {"its_unstable_mode_moves_most": "H", "hydrogen": [{"nearest_O_Å": 1.222, "next_O_Å": 1.26, "between_those_O_Å": 2.47, "nearest_O's_metals": "Zn at 1.94 Å (4 O), In at 2.20 Å (5 O), In at 2.29 Å (5 O)", "Bader_charge_e": 0.59}], "atoms_within_3.5_Å_of_the_moving_H_xyz": "H 0.00 0.00 0.00; O -0.43 1.13 0.19; O 0.30 -1.21 -0.16; In 1.15 -0.96 1.84; Zn -2.31 0.76 -0.11; In -0.17 -0.82 -2.36; O 2.35 0.54 0.98; O 1.93 -0.25 -2.06; In 0.01 2.14 2.09; O -0.94 1.11 -2.63; O -0.25 0.21 3.01; Zn 2.64 1.26 -0.94; In -0.38 2.70 -1.48; O -2.79 -0.20 1.57; In 2.40 -2.07 -1.14; O -0.23 -2.61 2.21", "imaginary_wavenumber_cm⁻¹": 1044}, "end": {"hydrogen_is": "a hydroxyl", "hydrogen": [{"nearest_O_Å": 1.008, "next_O_Å": 1.68, "between_those_O_Å": 2.68, "nearest_O's_metals": "In at 2.26 Å (5 O), In at 2.36 Å (6 O), In at 2.52 Å (6 O)", "Bader_charge_e": 0.59}]}, "end_over_the_start_eV": {"r²SCAN": 0.47, "HSE06": 0.48, "DD-PBE0": 0.48, "HISS": 0.53, "HSE06, relaxed": 0.48}, "barrier_eV": {"r²SCAN": 0.64, "HSE06": 0.69, "DD-PBE0": 0.69, "HISS": 0.83, "HSE06, relaxed": 0.69}, "barrier's_range_across_methods": {"eV": 0.19, "percent_of_their_mean": 27}, "zero-point_change_eV": -0.16, "rates": {"100 °C": {"prefactor_THz": 5900.0, "log10_of_the_rate_per_second": {"r²SCAN": 7.1, "HSE06": 6.4, "DD-PBE0": 6.4, "HISS": 4.5, "HSE06, relaxed": 6.4}, "range_in_decades": 2.6, "H's_rate_over_D's": 2.8}, "250 °C": {"prefactor_THz": 2000.0, "log10_of_the_rate_per_second": {"r²SCAN": 9.1, "HSE06": 8.6, "DD-PBE0": 8.6, "HISS": 7.3, "HSE06, relaxed": 8.6}, "range_in_decades": 1.9, "H's_rate_over_D's": 2.4}, "400 °C": {"prefactor_THz": 1100.0, "log10_of_the_rate_per_second": {"r²SCAN": 10.3, "HSE06": 9.9, "DD-PBE0": 9.8, "HISS": 8.8, "HSE06, relaxed": 9.8}, "range_in_decades": 1.4, "H's_rate_over_D's": 2.1}}, "notes": ["Its prefactor is unusually large, as the modes are much softer at the saddle. The harmonic rate may be too high, or another of its saddles may limit it."]}, {"hop": "the proton moves to another O", "saddles_on_the_way": 3, "at_the_highest": "H turns on its O", "H_moves_Å": [3.7], "film's_change": {"furthest_move": "Zn by 1.09 Å", "move_over_0.5_Å": "1 Zn and 1 O", "bonds_broken": "1 In–O and 1 Zn–O", "bonds_made": "2 Zn–O"}, "saddle": {"its_unstable_mode_moves_most": "H", "hydrogen": [{"nearest_O_Å": 0.969, "next_O_Å": 2.02, "between_those_O_Å": 2.78, "nearest_O's_metals": "Zn at 1.95 Å (4 O), In at 2.22 Å (5 O)", "Bader_charge_e": 0.53}], "atoms_within_3.5_Å_of_the_moving_H_xyz": "H 0.00 0.00 0.00; O -0.15 -0.92 0.28; O 0.25 1.74 1.01; In 0.43 -0.01 2.22; In -0.05 0.55 -2.20; Zn -1.90 -1.45 -0.39; O 1.91 0.67 -1.42; O -2.09 0.45 -1.31; Zn -2.19 1.96 -0.19; In 2.29 1.83 0.41; O -0.63 -1.26 -2.83; O 2.68 -1.68 0.74; Zn 2.95 -0.99 -1.18; O 0.07 -2.03 2.83", "imaginary_wavenumber_cm⁻¹": 295}, "end": {"hydrogen_is": "a hydroxyl", "hydrogen": [{"nearest_O_Å": 0.992, "next_O_Å": 1.65, "between_those_O_Å": 2.49, "nearest_O's_metals": "In at 2.16 Å (6 O), In at 2.18 Å (5 O), In at 2.27 Å (6 O)", "Bader_charge_e": 0.6}]}, "end_over_the_start_eV": {"r²SCAN": 0.36, "HSE06": 0.31, "DD-PBE0": 0.31, "HISS": 0.29, "HSE06, relaxed": 0.29}, "barrier_eV": {"r²SCAN": 1.01, "HSE06": 1.01, "DD-PBE0": 1.01, "HISS": 1.1, "HSE06, relaxed": 1.01}, "barrier's_range_across_methods": {"eV": 0.09, "percent_of_their_mean": 9}, "zero-point_change_eV": -0.04, "other_saddles_that_slow_it": [{"over_r²SCAN's_highest_eV": {"r²SCAN": -0.04, "HSE06": -0.02, "DD-PBE0": -0.01, "HISS": 0.01}, "imaginary_wavenumber_cm⁻¹": 890, "zero-point_change_eV": -0.14, "prefactor_THz": {"100 °C": 1100.0, "250 °C": 410.0, "400 °C": 240.0}}], "rates": {"100 °C": {"prefactor_THz": 74.0, "log10_of_the_rate_per_second": {"r²SCAN": 0.2, "HSE06": 0.3, "DD-PBE0": 0.2, "HISS": -1.0, "HSE06, relaxed": 0.2}, "range_in_decades": 1.3, "H's_rate_over_D's": 1.2}, "250 °C": {"prefactor_THz": 69.0, "log10_of_the_rate_per_second": {"r²SCAN": 4.1, "HSE06": 4.1, "DD-PBE0": 4.1, "HISS": 3.2, "HSE06, relaxed": 4.1}, "range_in_decades": 0.9, "H's_rate_over_D's": 1.3}, "400 °C": {"prefactor_THz": 68.0, "log10_of_the_rate_per_second": {"r²SCAN": 6.2, "HSE06": 6.2, "DD-PBE0": 6.2, "HISS": 5.5, "HSE06, relaxed": 6.2}, "range_in_decades": 0.8, "H's_rate_over_D's": 1.3}}, "notes": ["Its rates, and H's over D's (in r²SCAN), count the other saddle given too, while the barrier and the prefactor beside them are those of r²SCAN's highest alone. A height over it is from single points at both saddles, as the search left them, with spin tested only at a narrow gap. Relaxed HSE06 takes HSE06's."]}]}, {"charge": "−1", "start": {"hydrogen_is": "H on metal", "hydrogen": [{"nearest_O_Å": 2.25, "its_metals": "In at 1.73 Å (5 O), Zn at 1.82 Å (3 O), In at 2.11 Å (6 O)", "Bader_charge_e": -0.4}]}, "search": "22 relaxations at neighbouring places, 11 NEBs and 14 saddles", "ionising": "It can give electrons to the conduction band, as it becomes a hydroxyl. In r²SCAN the lowest such way found has its top 0.34 eV over the start. That is only an upper bound, and has no rate, since the band lies well over its true edge at this k-point. That way is lower than any hop that was found at this charge, so in r²SCAN it would probably ionise first.", "hops": [{"hop": "H moves among the metals", "saddles_on_the_way": 1, "H_moves_Å": [3.09], "film's_change": {"furthest_move": "O by 0.63 Å", "move_over_0.5_Å": "1 O"}, "saddle": {"its_unstable_mode_moves_most": "H", "hydrogen": [{"nearest_O_Å": 2.193, "its_metals": "Zn at 1.62 Å (3 O), In at 2.14 Å (5 O), In at 2.33 Å (5 O)", "Bader_charge_e": -0.41}], "atoms_within_3.5_Å_of_the_moving_H_xyz": "H 0.00 0.00 0.00; Zn -1.18 0.97 -0.52; In 1.34 -0.78 1.48; O 1.68 1.16 0.81; O 0.99 -2.03 -0.33; O -1.33 -0.58 -1.79; In 0.94 -0.47 -2.08; Zn -0.91 -2.35 -0.75; O -0.39 2.74 -0.60; O -0.29 -0.54 2.80; O -2.50 1.29 0.84; In 0.89 3.04 1.22; In -1.74 1.04 2.75", "imaginary_wavenumber_cm⁻¹": 526}, "end": {"hydrogen_is": "H on metal", "hydrogen": [{"nearest_O_Å": 2.498, "its_metals": "Zn at 1.76 Å (4 O), Zn at 1.84 Å (4 O)", "Bader_charge_e": -0.47}]}, "end_over_the_start_eV": {"r²SCAN": 0.1, "HSE06": 0.2, "DD-PBE0": 0.2, "HISS": 0.34, "HSE06, relaxed": 0.21}, "barrier_eV": {"r²SCAN": 0.81, "HSE06": 0.88, "DD-PBE0": 0.87, "HISS": 0.98, "HSE06, relaxed": 0.89}, "barrier's_range_across_methods": {"eV": 0.17, "percent_of_their_mean": 20}, "zero-point_change_eV": -0.06, "rates": {"100 °C": {"prefactor_THz": 41.0, "log10_of_the_rate_per_second": {"HSE06": 1.8, "DD-PBE0": 1.8, "HISS": 0.3, "HSE06, relaxed": 1.6}, "range_in_decades": 1.5, "H's_rate_over_D's": 1.9}, "250 °C": {"prefactor_THz": 27.0, "log10_of_the_rate_per_second": {"HSE06": 5.0, "DD-PBE0": 5.0, "HISS": 4.0, "HSE06, relaxed": 4.9}, "range_in_decades": 1.0, "H's_rate_over_D's": 1.6}, "400 °C": {"prefactor_THz": 23.0, "log10_of_the_rate_per_second": {"HSE06": 6.8, "DD-PBE0": 6.8, "HISS": 6.0, "HSE06, relaxed": 6.7}, "range_in_decades": 0.8, "H's_rate_over_D's": 1.5}}, "notes": ["At the saddle, in r²SCAN, the highest filled level lies over the conduction edge or within 0.3 eV of it, so in a larger cell the band may take its electrons."]}, {"hop": "H moves among the metals", "saddles_on_the_way": 1, "H_moves_Å": [3.52], "film's_change": {"furthest_move": "O by 0.73 Å", "move_over_0.5_Å": "2 O", "bonds_broken": "1 In–O", "bonds_made": "1 In–O and 3 Zn–O"}, "saddle": {"its_unstable_mode_moves_most": "H", "hydrogen": [{"nearest_O_Å": 2.353, "its_metals": "In at 1.86 Å (5 O), In at 1.86 Å (4 O)", "Bader_charge_e": -0.4}], "atoms_within_3.5_Å_of_the_moving_H_xyz": "H 0.00 0.00 0.00; In -0.14 -1.16 -1.45; In 0.50 -0.06 1.79; O 0.99 2.13 0.13; O -0.40 -1.90 1.38; O -0.69 0.90 -2.15; O 1.61 -0.26 -2.16; O -1.62 0.20 2.39; In -1.95 2.08 -1.08; In 1.45 1.83 -1.98; O 2.53 0.46 2.09; O -2.22 -1.87 -1.74; O 0.32 -3.18 -1.18", "imaginary_wavenumber_cm⁻¹": 49}, "end": {"hydrogen_is": "H on metal", "hydrogen": [{"nearest_O_Å": 2.44, "its_metals": "In at 1.93 Å (5 O), In at 1.94 Å (5 O)", "Bader_charge_e": -0.43}]}, "end_over_the_start_eV": {"r²SCAN": 0.72, "HSE06": 0.89, "DD-PBE0": 0.88, "HISS": 1.15, "HSE06, relaxed": 0.89}, "barrier_eV": {"r²SCAN": 0.88, "HSE06": 0.93, "DD-PBE0": 0.93, "HSE06, relaxed": 0.94}, "barrier's_range_across_methods": {"eV": 0.15, "percent_of_their_mean": 16}, "zero-point_change_eV": -0.04, "rates": {"100 °C": {"prefactor_THz": 30.0, "log10_of_the_rate_per_second": {"r²SCAN": 1.6, "HSE06": 0.9, "DD-PBE0": 0.9, "HISS": -0.4, "HSE06, relaxed": 0.8}, "range_in_decades": 2.0, "H's_rate_over_D's": 1.3}, "250 °C": {"prefactor_THz": 24.0, "log10_of_the_rate_per_second": {"r²SCAN": 4.9, "HSE06": 4.4, "DD-PBE0": 4.4, "HISS": 3.5, "HSE06, relaxed": 4.3}, "range_in_decades": 1.5, "H's_rate_over_D's": 1.2}, "400 °C": {"prefactor_THz": 21.0, "log10_of_the_rate_per_second": {"r²SCAN": 6.8, "HSE06": 6.3, "DD-PBE0": 6.4, "HISS": 5.6, "HSE06, relaxed": 6.3}, "range_in_decades": 1.1, "H's_rate_over_D's": 1.1}}, "notes": ["In HSE06, HISS and relaxed HSE06 there is little or no barrier back, so the end wouldn't last."]}]}], "note_on_the_runs": "A run of rough relaxations has up to four, with the time of all and the steps of the longest.", "run_times": ["rough r²SCAN relaxations of a search, in our DFT code, 7 runs (169 atoms): 262 to 595 s each on 4 vCPUs (AMD EPYC).", "rough r²SCAN bands, with their saddles and descents, in our DFT code, 42 runs (169 atoms): 217 to 1,673 s each on 8 vCPUs (AMD EPYC, Intel Xeon).", "r²SCAN saddle search and single point, in our DFT code, 6 runs (169 atoms): 185 to 231 s each on 8 vCPUs (AMD EPYC).", "single points in HSE06, DD-PBE0, HISS, with the search for lower states, in our DFT code, 10 runs (169 atoms): 38 to 91 s each on one H200.", "HSE06 saddle search and single point, in our DFT code, 5 runs (169 atoms): 28 to 38 s each on one H200.", "r²SCAN relaxation and single point, in our DFT code, 5 runs (169 atoms): 158 to 214 s each on 8 vCPUs (AMD EPYC).", "HSE06 relaxation and single point, in our DFT code, 5 runs (169 atoms): 21 to 27 s each on one H200.", "the whole cell's rough r²SCAN force constants, by finite differences, in our DFT code, 7 runs (169 atoms): 175 to 210 s each on one H200.", "rough r²SCAN relaxations of a search, in our DFT code, 3 runs (169 atoms): 88 to 330 s each on 8 vCPUs (AMD EPYC).", "the whole cell's rough r²SCAN force constants, by finite differences, in our DFT code (169 atoms): 185 s on one H100.", "single points in r²SCAN, HSE06, DD-PBE0, HISS, with the search for lower states, in our DFT code, 2 runs (169 atoms): 45 to 46 s each on one H100."]}